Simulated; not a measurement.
{"material": "amorphous Hf₆₈La₃₂ oxynitride with 49% N", "family": "amorphous high-κ oxides", "design": {"base": "Hf", "second": "La", "second_percent": 32, "third": null, "third_percent": 0, "fourth": null, "fourth_percent": 0, "nitrogen": 49}, "nominal_atomic_percent": {"Hf": 27.44, "La": 12.91, "N": 29.23, "O": 30.42}, "method": "The learned potential PET-MAD-S 1.6 cooled 6 melts of about 99 atoms (starting temperature 4300 to 4500 K) at 95 to 99 K/ps, with its pressure corrected to DFT's, to 45% of their starting temperature, and then to 300 K in a few ps. r²SCAN+rVV10 then relaxed each glass's atoms and volume at 0 K. Springs kept the hot anions from pairing. So fast a quench leaves more disorder than a real glass has, and the composition may really crystallise or unmix. VASP then calculated the cells in r²SCAN+rVV10 at one k-point, without spin. A cell counts as relaxed if no force is over 0.15 eV/Å. A learned potential proposes how the ions follow a strain or a field, and directions in which it slides are pinned. That can leave one cell's modulus a fifth too high. The moduli are Voigt's averages, an upper bound. Neighbours are counted within 1.32 times the cation's usual distance to its three nearest anions, and their means are over the cations. The mean bond length averages each kind of bond's median. The formation energy is from the elements' crystals and molecules, whose runs had their own cutoff and k-meshes, with no correction. The electrons' responses are plain r²SCAN's. The spectrum is of independent electrons on a finer mesh, with the empty bands raised by HSE06's shift. Tauc's line is fitted where α is 30,000 to 200,000 per cm, and no gap is given where it ends well below the cells' lowest transitions. The index is at 633 nm, from ε∞ in a finite field, with that spectrum's dispersion.", "check_against_measurements": {"summary": "Against measurements on dense films and bulk glasses of oxides and oxynitrides, this method's mean error, and its root-mean-square error in a change, were: density 1% low and 5% (45 cases); Young's modulus 18% low and 21% (29 cases); index 1% high and 3% (34 cases); dielectric constant κ 3% low and 37% (76 cases); Tauc gap 13% low and 23% (31 cases, and 1 with no value). Over amorphous materials of all sorts, they were 1% high and 2% for 50 bond lengths, and 1% high and 13% for 53 coordination numbers. No formation energy or thermal conductivity was compared.", "properties": {"density": {"bar": "met", "least_change_taken_as_resolved": "12%"}, "Young's modulus": {"bar": "missed, with an error in a change of 21% (23% among films), against a bar of 11% and 64% for predicting no change", "least_change_taken_as_resolved": "26%"}, "refractive index": {"bar": "missed, with an error in a change of 4.1% among films, against a bar of 3.5% and 19% for predicting no change", "least_change_taken_as_resolved": "7%"}, "dielectric constant κ": {"bar": "missed, with an error in a change of 37% (45% among films), against a bar of 15% and 90% for predicting no change", "least_change_taken_as_resolved": "57%"}, "Tauc gap": {"bar": "missed, with an error in a change of 23%, against a bar of 9% and 39% for predicting no change", "least_change_taken_as_resolved": "26%"}, "mean bond length": {"bar": "missed, with an error in a change of 2.7% among films, against a bar of 2% and 22% for predicting no change", "least_change_taken_as_resolved": "4%"}, "mean coordination number": {"bar": "missed, with an error in a change of 13% (15% among films), against a bar of 10% and 69% for predicting no change", "least_change_taken_as_resolved": "17%"}}}, "known_limit": "In the comparison with measurements, five of nine films with much La or Zr had a calculated κ of 1.6 to 1.8 times the measured one, though two of LaLuO₃ had a third too little. So a rise in κ that comes from adding either may not be real.", "density_g_per_cm3": {"mean": 8.418, "standard_error": 0.08, "cells": 6}, "youngs_modulus_gpa": {"mean": 109.269, "standard_error": 4.512, "cells": 6}, "refractive_index": {"mean": 2.382, "standard_error": 0.008, "cells": 4}, "static_dielectric_constant": {"mean": 23.684, "standard_error": 0.569, "cells": 4}, "tauc_gap_ev": {"mean": 3.241, "standard_error": 0.084, "cells": 4}, "mean_coordination": {"mean": 5.699, "standard_error": 0.072, "cells": 6}, "mean_bond_length_angstrom": {"mean": 2.248, "standard_error": 0.007, "cells": 6}, "formation_energy_ev_per_atom": {"mean": -2.7, "standard_error": 0.006, "cells": 6}, "reuss_lower_bound_on_youngs_modulus_gpa": 80.599, "neighbours": {"Hf": {"N": {"number": 3.179, "median_distance_angstrom": 2.121}, "O": {"number": 2.228, "median_distance_angstrom": 2.106}}, "La": {"N": {"number": 2.519, "median_distance_angstrom": 2.556}, "O": {"number": 3.792, "median_distance_angstrom": 2.444}}, "N": {"Hf": {"number": 2.977, "median_distance_angstrom": 2.121}, "La": {"number": 1.121, "median_distance_angstrom": 2.556}}, "O": {"Hf": {"number": 2.006, "median_distance_angstrom": 2.106}, "La": {"number": 1.622, "median_distance_angstrom": 2.444}}}, "spectrum": {"note": "Near and below the gap it includes the defect states that so fast a quench leaves.", "photon_energy_ev": [2.2, 2.7, 3.2, 3.7, 4.2, 4.7, 5.2, 5.7, 6.2], "epsilon_2": [0.0, 0.0, 0.035, 0.477, 1.668, 2.999, 4.281, 5.033, 5.48]}, "notes_on_the_results": {"remarks": ["HSE06's highest filled and lowest empty levels at Γ, which may be a defect's, lie 3.16, 3.19, 3.16, 3.08 eV apart in the cells. It puts the six levels on each side of the gap 0.78 eV further apart, on average, than r²SCAN does.", "Tauc's line is fitted to the cells' mean r²SCAN spectrum of independent electrons, raised by that much, where α is 30,000 to 200,000 cm⁻¹. α first reaches 10,000 cm⁻¹ at 3.45 eV and 100,000 cm⁻¹ at 4.10 eV.", "The cells' own indices are 2.387, 2.402, 2.370, 2.369, and those cells' mean density is 8.330 g/cm³."]}, "run_times": ["melt and quench on the learned potential PET-MAD-S 1.6 (with VASP's single points, to correct its pressure), 6 runs (97 to 99 atoms): 5,363 to 14,465 s each on 4 vCPUs (AMD EPYC, Intel Xeon).", "r²SCAN+rVV10 relaxation in VASP, 6 runs (97 to 99 atoms): 1,068 to 3,052 s each on 16 vCPUs (AMD EPYC, Intel Xeon).", "r²SCAN response to a field in VASP, 4 runs (97 to 99 atoms): 1,915 to 5,425 s each on 16 vCPUs (AMD EPYC, Intel Xeon).", "r²SCAN+rVV10 force constants in VASP, 4 runs (97 to 99 atoms): 941 to 6,915 s each on 16 vCPUs (AMD EPYC, Intel Xeon).", "r²SCAN+rVV10 elastic constants in VASP, 6 runs (97 to 99 atoms): 1,472 to 3,441 s each on 16 vCPUs (AMD EPYC, Intel Xeon).", "HSE06 levels in VASP, 4 runs (97 to 99 atoms): 484 to 951 s each on 16 vCPUs (AMD EPYC).", "r²SCAN optical spectrum in VASP, 4 runs (97 to 99 atoms): 1,220 to 1,842 s each on 16 vCPUs (AMD EPYC, Intel Xeon)."]}